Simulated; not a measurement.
{"formula": "BaYGa2", "space_group": "P4/mmm", "property": "plasma frequency and Fermi velocity", "method": {"name": "r²SCAN", "program": "The DFT code and BoltzTraP2 26.3.1", "known_error": "In our tests on 28 metals, its plasma frequencies missed the measured ones by 13% in the median and were mostly too high, most of all in the magnets Fe and FeSn, at 1.7 and 2.6 times the measured."}, "notes": ["BoltzTraP2 interpolated the bands from 175 irreducible k-points. The sums over the Fermi surface are at 300 K, without spin–orbit coupling. The plasma frequency is Drude's, unscreened. All electrons are taken to have one mean free path λ, which isn't calculated. Correlations that make electrons heavier are left out."], "structure": {"cell": {"a": 3.831, "c": 7.569}, "sites": [["Ba", "1a", 0, 0, 0], ["Y", "1b", 0, 0, 0.5], ["Ga", "2h", 0.5, 0.5, 0.3087]], "relaxed_in": "r²SCAN", "starting_structure": "a calculated one from the Alexandria database"}, "values": {"plasma_frequency_eV": 4.46, "rms_fermi_velocity_1e5_m_per_s": 5.98, "resistivity_times_mean_free_path_1e-16_ohm_m2": 16.0, "lowest_plasma_frequency_eV": 3.17, "highest_plasma_frequency_eV": 4.98, "resistivity_times_mean_free_path_along_best_axis_1e-16_ohm_m2": 13.1, "resistivity_times_mean_free_path_along_worst_axis_1e-16_ohm_m2": 29.2}, "ground_state": {"method": "r²SCAN", "program": "dft", "energy_above_hull_meV_per_atom": 94, "magnetic_order": "none"}, "notes_on_the_results": {"notes": ["The plasma frequency is 4.98 eV in the ab plane and 3.17 along c, with a root mean square of 4.46. On their own k-mesh, these sums have 0.59 states per eV and atom at the Fermi level.", "The resistivity times λ is 13.1 × 10⁻¹⁶ Ω m² in the ab plane and 29.2 along c, with a harmonic mean of 16.0."]}, "run_times": {"this_property": ["r²SCAN single point with band energies, 3 runs (4 atoms, 384 k-points): from 8 s (bands at 75 k-points) to 14 s (bands at 320 k-points) on 4 vCPUs (AMD EPYC), summing to 31 s.", "BoltzTraP2, band interpolation and Boltzmann transport, 2 runs (4 atoms, 4 bands): 7 s (75 irreducible k-points) and 8 s (175 irreducible k-points) on 4 vCPUs (AMD EPYC).", "Together these used 3.1 vCPU-minutes."]}}